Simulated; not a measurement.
{"formula": "Rb4PuO5", "space_group": "I4", "property": "effective masses", "method": {"name": "r²SCAN without spin–orbit coupling or phonons, as the bare bands' conductivity masses, averaged over each edge's carriers at 300 K", "program": "The DFT code and BoltzTraP2 26.3.1"}, "notes": ["A carrier's mass is the harmonic mean over directions.", "The distance to the next band is the least at one k-point, among the states within 0.1 eV of the edge.", "The masses are averaged over magnetic domains.", "The moments are held in their order, which a real crystal may have lost at 300 K. Another order, even of nearly the same energy, can halve or double a heavy mass.", "Values are capped at 50 mₑ. A heavier mass is only rough, and the interpolation's noise can make it far too light.", "In reality an actinide's 5f bands are much changed by spin–orbit coupling and by correlation, which are left out, so the figures for any edge that is made of them are only a rough guide.", "The remaining notes are on the crystal's structure and ground state.", "A partly filled 5f shell has several states in r²SCAN, and a calculation can end in one that is up to 0.1 eV per atom above the lowest, with another gap and another ranking of the magnetic orders.", "r²SCAN puts the filled 5f levels of plutonium too high and the empty ones too low, so the real gap may be much wider than r²SCAN's, as it was by 1.5 to 2 eV in our tests of three dioxides.", "r²SCAN can choose the wrong magnetic order, or give one to a crystal that really has none."], "caution": "Some of these results are doubtful; see the notes after them.", "values": {"electron_mass_mₑ": "over 50", "electron_masses_by_direction_mₑ": {"in the ab plane": "over 50", "along c": "over 50"}, "electron_density_of_states_mass_mₑ": 26, "effective_density_of_conduction_states_at_300_K_per_cm3": 3.3e+21, "distance_to_the_next_conduction_band_of_its_spin_eV": 0.12, "hole_mass_mₑ": 29, "hole_masses_by_direction_mₑ": {"in the ab plane": "over 50", "along c": 9.7}, "hole_density_of_states_mass_mₑ": 21, "effective_density_of_valence_states_at_300_K_per_cm3": 2.5e+21, "distance_to_the_next_valence_band_of_its_spin_eV": 0.88}, "structure": {"cell": {"a": 8.498, "c": 5.788}, "sites": [["Rb", "8c", 0.0905, 0.2983, 0], ["Pu", "2a", 0, 0, 0.4776], ["O", "2a", 0, 0, 0.1209], ["O", "8c", 0.0749, 0.2225, 0.5039]], "relaxed_in": "r²SCAN", "starting_structure": "a calculated one from the Alexandria database"}, "ground_state": {"method": "r²SCAN", "program": "dft", "energy_above_hull_meV_per_atom": 20, "magnetic_order": "antiferromagnetic"}, "notes_on_the_results": {"notes": ["Electrons: 460 mₑ in the ab plane and 1800 along c, with a harmonic mean of 610. Their density-of-states mass, with all bands and valleys, is 26.0 mₑ. At the edge's own wavevector, the next band of its spin lies 0.16 eV higher. Among the states within 0.1 eV of the edge, that vertical distance falls to about 0.12 eV.", "Holes: 12000 mₑ in the ab plane and 9.71 along c, with a harmonic mean of 29.1. Their density-of-states mass, with all bands and valleys, is 21.5 mₑ. At the edge's own wavevector, the next band of its spin lies 1.01 eV lower. Among the states within 0.1 eV of the edge, that vertical distance falls to about 0.88 eV.", "The gap of these bands, 1.29 eV, is well under HSE06's, 3.07, so their edges may be other states than the real ones, or have other shapes.", "The magnetic cell is twice as large as the crystal's primitive cell. That folds the bands, so the next band can be the same one, brought from another wavevector.", "The remaining notes are on the crystal's structure and ground state.", "Another structure of this formula, one built by analogy with a form of Tl₄PuO₅, in space group I4/m, lies 17 meV per atom below the crystal.", "The ground state's moments on plutonium are the spins alone, without the orbital moments that spin–orbit coupling brings. The real moments on plutonium, and their order, may be quite different, or they may vanish."], "on_the_method": {"known_error": "We have no test on magnets or on bands as narrow as its electrons' and holes', whose masses depend strongly on the functional, and whose real carriers often hop as small polarons."}}, "run_times": {"this_property": ["r²SCAN single point with band energies, 5 runs (20 atoms, 128 k-points, spin-polarised): from 75 s (bands at 1 k-point) to 8.4 min (bands at 320 k-points) on 16 vCPUs, summing to 20 min.", "BoltzTraP2, band interpolation and Boltzmann transport (20 atoms, 12 bands, 127 irreducible k-points): 5 s on 4 vCPUs (Intel Xeon).", "Together these used 5.5 vCPU-hours."]}}